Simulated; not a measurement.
{"formula": "RhPt2Ag", "space_group": "P4/mmm", "property": "optical response and colour of a metal", "method": {"name": "r²SCAN", "program": "dft", "known_error": "In our tests on 21 metals, its reflectance near 633 nm missed the measured one by 4 percentage points in the median, but by 19 to 28 in copper, TiN and AuAl₂, and in an earlier test by 38 in VN."}, "notes": ["The spectrum is that of independent particles, without local fields or spin–orbit coupling. The free electrons' damping isn't calculated, but taken as 0.1 eV. The transitions between bands are smeared by 0.1 eV, and their lifetimes, which would smooth peaks and dips, are left out.", "A reflectance is a flat surface's at normal incidence, and the colour is that of its mirror reflection in daylight. They and ε are means over polarisations. The film is free-standing and has that mean ε, and the sunlight is AM1.5G. The sphere is far smaller than the wavelength, and a value for a range is a mean over photon energy.", "r²SCAN puts the filled d bands of Ag too high, so any transitions from them begin too low, in a true metal by some tenths of an eV. These are the figures of the magnetic order that is given, and can change much with that order. The plasma energy and colour can be far off if the moments are false.", "The lowest plasmon is taken as the first energy at which ε₁ rises through zero with an ε₂ under 2, or under 5 if that zero is sharp.", "The remaining notes are on the crystal's structure and ground state.", "The magnetic orders were compared without spin–orbit coupling, which is strong on Rh, and can change which is lowest.", "r²SCAN can give a metal moments that are too large, or that the real one lacks, and can choose the wrong order."], "caution": "The crystal's structure or ground state is in some doubt; see the notes after the results.", "structure": {"cell": {"a": 2.766, "c": 8.071}, "sites": [["Rh", "1a", 0, 0, 0], ["Pt", "2h", 0.5, 0.5, 0.2358], ["Ag", "1b", 0, 0, 0.5]], "relaxed_in": "r²SCAN", "starting_structure": "a calculated one from the Alexandria database"}, "values": {"unscreened_plasma_energy_of_free_electrons_eV": 6.27, "least_unscreened_plasma_energy_over_polarisations_eV": 5.19, "polarisation_of_plasmon_and_onset": "across c", "lowest_plasmon_eV": null, "interband_onset_eV": null, "reflectance_percent": {"450 nm": 66, "550 nm": 70, "633 nm": 72, "650 nm": 72}, "permittivity_at_633_nm": {"ε1": -17, "ε2": 25}, "interband_ε2": {"0.5 eV": 91, "0.75 eV": 83, "1 eV": 58, "1.25 eV": 46, "1.5 eV": 37, "2 eV": 24, "3 eV": 12, "5 eV": 4.6}, "plasmonic_quality_−ε1/ε2_at_633_nm": 0.68, "colour_CIELAB": {"L*": 87, "a*": 0, "b*": 4, "C*": 4}, "sunlight_absorbed_by_an_opaque_piece_percent": 27, "daylight_through_a_10_nm_film_percent": 18, "width_of_hyperbolic_range_eV": 0.0, "absorption_of_a_small_sphere_in_water_um2_per_um3": {"400 to 700 nm": 13, "700 to 1350 nm": 2.8}, "mean_interband_ε2_from_800_to_2500_nm": 62}, "ground_state": {"method": "r²SCAN", "program": "dft", "energy_above_hull_meV_per_atom": 45, "magnetic_order": "ferromagnetic"}, "notes_on_the_results": {"notes": ["The free electrons' plasma energy is 6.27 eV (6.7 across c and 5.2 along c). The plasmon is given for light polarised across c, where the crystal conducts best. That polarisation's ε₁ first rises through zero at 7.78 eV, but with an ε₂ of 3.2 that is too damped to count as a plasmon. With such a loss a zero counts only if its width is under a fifth of its energy, and this one's width is more than that energy. That polarisation has no plasmon up to 24 eV.", "For light polarised across c, the ε₂ of the transitions between bands is already over 1 at 0.3 eV, the lowest energy that is looked at, so no onset is given.", "At 633 nm, depending on the polarisation, it reflects 75% across c and 66% along c, a contrast of 9 points.", "The absorption of a small sphere of it in water has no strong, clear peak between 0.5 and 5 eV, but rises to 116 μm² per μm³ by 5 eV. The sphere's plasmon needs ε₁ near −3.5 and a small ε₂.", "From 7.24 eV to 7.78 eV, ε₁ is negative for one polarisation and positive for another. But to count as hyperbolic it has to be larger in size than ε₂ in both, and no such range is 0.05 eV wide. Within that stretch it comes nearest at 7.52 eV, where ε is −0.20 + 3.3i across c and 0.17 + 2.9i along c.", "The remaining notes are on the crystal's structure and ground state.", "Spin–orbit coupling takes the ground state's density of states at the Fermi level from 0.78 to 0.96 per eV per atom. So large a change may come from a sharp peak, and is then unreliable."]}, "run_times": {"this_property": ["r²SCAN single point with independent-particle optics (4 atoms, 4,624 k-points, 2,312-point k-mesh for the optics, 75 bands, k·p interpolation between the k-points, spin-polarised): 51 s on 16 vCPUs (Intel Xeon)."]}}